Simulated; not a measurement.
{"formula": "K2Pb2Ti2O7", "space_group": "P-3", "property": "Bader charges", "method": {"name": "r²SCAN, with Bader's analysis of the density", "program": "our DFT code", "known_error": "In our tests on over 100 crystals, our DFT code's and VASP's mean charges of an element differed by 0.01 e in the median, and by about 0.3 e at most, in perchlorates, where our DFT code's match a calculation with all the electrons."}, "notes": ["A Bader charge is not an oxidation state: in a salt it's usually smaller, and in an alloy it also counts how the atoms share the space.", "Our own script averages the atoms' charges, and gives any maximum of the density on a bond between two like atoms of a non-metal or metalloid to those atoms.", "The values leave out spin–orbit coupling.", "The remaining notes are on the crystal's structure and ground state.", "In a wide-gap oxide of Ti, V, Nb, Ta, Mo or W, the gap in r²SCAN is typically 0 to 15% below the measured edge of absorption, by our tests.", "With spin–orbit coupling a gap in r²SCAN is usually too narrow, so it needn't be nearer the real one than the gap without."], "values": {"mean_charges_e": {"K": 0.87, "Pb": 1.24, "Ti": 2.22, "O": -1.24}, "mean_basin_volumes_Å3": {"K": 20.2, "Pb": 29.8, "Ti": 8.6, "O": 18.2}}, "structure": {"cell": {"a": 5.921, "c": 8.058}, "sites": [["K", "2d", "1/3", "2/3", 0.4255], ["Pb", "2d", "1/3", "2/3", 0.8675], ["Ti", "2c", 0, 0, 0.2293], ["O", "1a", 0, 0, 0], ["O", "6g", 0.1094, 0.33, 0.7029]], "relaxed_in": "r²SCAN", "starting_structure": "a calculated one, made by putting other elements into a structure from the Materials Project or the Crystallography Open Database and relaxing it with the learned potential PET-OMat"}, "ground_state": {"method": "r²SCAN", "program": "our DFT code", "energy_above_hull_meV_per_atom": 0, "magnetic_order": "none"}, "run_times": {"this_property": ["Our DFT code, r²SCAN single point with Bader charges (13 atoms, 192 k-points): 16 s on 4 vCPUs (AMD EPYC)."]}}